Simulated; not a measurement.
{"fragment": "H", "formula": "H", "covered_by": "Al*, 16 in the cell, or 13.8 a nm²", "face": "Al₃Sc(111)", "about": "Part of a network of reactions for the thermal atomic layer deposition of Al3Sc on itself. The slab was cut from the crystal at rev-vdW-DF2's lattice (a = 4.094 Å), and is 7.3 Å thick, with its lowest 50% of atoms held and Al and Sc outermost. In rev-vdW-DF2 it had the lowest surface energy of 9 endings of 5 low-index faces that aren't polar, each in its smallest cell, at chemical potentials midway between those of the film's equilibria with its two neighbouring solids. In rev-vdW-DF2's tests of this slab with Cl, CO and an adatom, a finer k-mesh than the energies' moved an energy of adsorption by up to 0.03 eV (2.3%), a wider cell (where the site was the same) by 0.04 eV (2.8%), and more held layers by 0.11 eV (7.6%), where the percentages are of those energies' mean size.", "method": "Plane-wave PAW DFT in our DFT code. rev-vdW-DF2 made the structures and vibrations, from starts that learned potentials proposed, and r²SCAN+rVV10, optB88-vdW and RPBE are single points on those structures. optB88-vdW is close kin to rev-vdW-DF2, so their agreement shows little. RPBE has no dispersion, so it binds large fragments too weakly, to the slab and to each other. A star marks what is adsorbed. Energies are electronic, with no zero-point energy unless they say so. PET-MAD ran with D3 dispersion. The slab is Al48Sc16, with its lowest 32 atoms held, in a cell of 1.16 nm² by 25 Å, with a dipole correction. Its k-mesh is 2×2 shifted for structures and 3×3 shifted for energies, which are extrapolated from a Gaussian smearing of 0.2 eV. Each energy had a search for lower electronic states. rev-vdW-DF2's also tested for a magnet, and the other methods have spin only where it found one. In a bond or a structure the slab's atoms are marked (s) and the layer's (l), and z is from the slab's highest atom under the layer alone. Atoms count as bonded within 1.22 times the sum of their covalent radii plus 0.1 Å, and hollows of different stacking aren't told apart. Wavenumbers are with the slab held still, so by the reduced mass the stretch of a bond to one of its atoms is too low, by up to about half where that atom is much the lighter. The layer is held still too, so the stretch of a heavy atom's bond to one of its light atoms can be several times too low. The layer serves as the surface. Its atoms stay near their places in the lowest arrangement found in which all touch the slab, and none of the slab's moves by over about 1.8 Å. Each energy is taken against that layer alone. Whatever the equation names is added to the whole layer. Whether such a layer would form, or last at a process's temperature, isn't tested here.", "the_layer_alone_in_rev-vdW-DF2": {"copies_by_their_bonds": {"Al to 2 Al and 1 Sc": 12, "Al to 3 Al": 4}, "contacts_of_bonding_length_between_copies": {"Al–Al": 48}}, "known_errors": ["Against 9 binding energies of H, O and small molecules on Ru, Rh and Ir, derived from measurements, the mean absolute error was 0.33 eV (29% of the mean size) in rev-vdW-DF2, 0.49 (43%) in r²SCAN+rVV10, 0.33 (29%) in optB88-vdW and 0.29 (25%) in RPBE. In rev-vdW-DF2, all of them were too strong. RPBE's error is mostly that of NH₃ and two alkanes, which it binds too weakly or not at all. In rev-vdW-DF2, 7 differences between them of over 0.2 eV (0.61 on average) were 25% off, and 100% had the right sign. So rev-vdW-DF2 missed our pass mark (0.2 eV and 25%, with differences under 50% off and 85% right in sign). Trends between faces are barely tested. No measured case had a halogen, a precursor or a large ligand, or was on Mo or a compound.", "That check is of clean faces. Among spectators only two values were checked, water's binding among O on Ru and CO's barrier to burning among O on Rh (with 0.44 of a layer, against the measured 0.5), and the mean absolute error was 0.18 eV (20% of the mean size) in rev-vdW-DF2, 0.33 (37%) in r²SCAN+rVV10, 0.18 (21%) in optB88-vdW and 0.27 (30%) in RPBE. These are too few for a pass.", "A lower arrangement may exist. A fragment that is no step's reactant has seldom had such a start.", "Of 161 random states and tops on covered faces, a search twice as long from another seed found one lower by over 0.1 eV for 29 (18%), by 1.12 eV at most, and only a higher one for 25. It found one for 1 of the 2 that had none.", "In 14 random cases with no spin in the narrower cells, VASP's r²SCAN+rVV10 gave the saddles' heights over their two ends within 0.008 eV of this program's on average (1.0% of their mean size), and 0.04 eV at worst."], "search": "The learned potential PET-MAD relaxed 32 starts. Another learned potential relaxed the lowest again, with more starts. DFT relaxed 5 of the proposed structures.", "reaction": "0.5 H2(g) → H*", "its_energy_eV": {"covered": {"rev-vdW-DF2": 0.06, "r²SCAN+rVV10": 0.02, "optB88-vdW": 0.06, "RPBE": 0.18, "range": "0.16 eV, of values near zero (0.04 eV without RPBE)", "signs": "too near zero to tell"}, "clean": {"rev-vdW-DF2": -0.43, "r²SCAN+rVV10": -0.51, "optB88-vdW": -0.43, "RPBE": -0.3}}, "rise_from_the_clean_face_eV": {"rev-vdW-DF2": 0.49, "r²SCAN+rVV10": 0.52, "optB88-vdW": 0.49, "RPBE": 0.48, "range": "0.04 eV, 8% of their mean size (0.03 eV without RPBE)", "signs": "agree"}, "in_rev-vdW-DF2": {"bonded": "H to 3 Al", "bonded_on_the_clean_face": "H to 2 Al and 1 Sc", "bonds_to_the_slab_Å": {"H1–Al(l)": [1.89, 1.92, 2.02]}, "bader_charge_e": -0.91, "work_function_eV": {"the_layer_alone": 4.29, "with_it": 4.27}, "wavenumbers_cm-1": "518 569 880", "structure_Å": "H1 0.00 0.00 3.27; Al(l) -1.47 -0.78 2.36; Al(l) 0.05 1.84 2.45; Al(l) 1.50 -0.76 2.35"}, "run_times": ["a search for a fragment's layers with the learned potential PET-MAD (84 atoms): 1,716 s on 16 vCPUs (AMD EPYC).", "anneals by molecular dynamics, and relaxations with a learned potential, and not DFT (80 atoms): 52 s on one shared H100.", "relaxations with a learned potential, and not DFT, 2 runs (80 to 81 atoms): 1 to 4 s each on one shared H100.", "rev-vdW-DF2 relaxation of a slab in our DFT code, 8 runs (80 to 81 atoms): 39 to 154 s each on 16 vCPUs (AMD EPYC, Intel Xeon).", "rev-vdW-DF2 single point on a slab in our DFT code, with a search for lower electronic states, 4 runs (80 to 81 atoms): 14 to 259 s each on 16 vCPUs (AMD EPYC).", "a search for a fragment's poses with the learned potential PET-MAD (81 atoms): 52 s on 16 vCPUs (AMD EPYC).", "r²SCAN+rVV10 single point on a slab in our DFT code, with a search for lower electronic states, 2 runs (80 to 81 atoms): 89 to 101 s each on 16 vCPUs (AMD EPYC, Intel Xeon).", "optB88-vdW single point on a slab in our DFT code, with a search for lower electronic states, 2 runs (80 to 81 atoms): 38 to 40 s each on 16 vCPUs (AMD EPYC, Intel Xeon).", "RPBE single point on a slab in our DFT code, with a search for lower electronic states, 2 runs (80 to 81 atoms): 28 to 33 s each on 16 vCPUs (AMD EPYC, Intel Xeon).", "rev-vdW-DF2 force constants of an adsorbate by finite differences in our DFT code (81 atoms): 71 s on 16 vCPUs (Intel Xeon)."]}